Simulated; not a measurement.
{"formula": "TiSe2", "space_group": "P-3c1", "property": "plasma frequency and Fermi velocity", "method": {"name": "r²SCAN+rVV10", "program": "The DFT code and BoltzTraP2 26.3.1", "known_error": "In our tests on 28 metals, its plasma frequencies missed the measured ones by 13% in the median and were mostly too high, most of all in the magnets Fe and FeSn, at 1.7 and 2.6 times the measured."}, "notes": ["BoltzTraP2 interpolated the bands from 2555 irreducible k-points. The sums over the Fermi surface are at 300 K, without spin–orbit coupling. The plasma frequency is Drude's, unscreened. All electrons are taken to have one mean free path λ, which isn't calculated. Correlations that make electrons heavier are left out."], "caution": "Some of these results are doubtful; see the notes after them.", "structure": {"cell": {"a": 7.086, "c": 12.186}, "sites": [["Ti", "2a", 0, 0, 0.25], ["Ti", "6f", 0.4919, 0, 0.25], ["Se", "4d", "1/3", "2/3", 0.1252], ["Se", "12g", 0.164, 0.3331, 0.3752]], "relaxed_in": "r²SCAN+rVV10", "starting_structure": "a calculated one from the Open Quantum Materials Database"}, "values": {"plasma_frequency_eV": 0.47, "rms_fermi_velocity_1e5_m_per_s": 1.77, "resistivity_times_mean_free_path_1e-16_ohm_m2": 441, "lowest_plasma_frequency_eV": 0.33, "highest_plasma_frequency_eV": 0.53, "resistivity_times_mean_free_path_along_best_axis_1e-16_ohm_m2": 362, "resistivity_times_mean_free_path_along_worst_axis_1e-16_ohm_m2": 789}, "measured": ["Measured on TiSe2 (P-3m1): plasma energy 0.992 eV (single crystal, in the basal plane, 300 K, Drude-Lorentz fit to infrared reflectance)."], "ground_state": {"method": "r²SCAN+rVV10", "program": "dft", "energy_above_hull_meV_per_atom": 0, "magnetic_order": "none"}, "notes_on_the_results": {"notes": ["The plasma frequency is 0.53 eV in the ab plane and 0.33 along c, with a root mean square of 0.47. On their own k-mesh, these sums have 0.059 states per eV and atom at the Fermi level.", "The resistivity times λ is 362 × 10⁻¹⁶ Ω m² in the ab plane and 789 along c, with a harmonic mean of 441.", "In this method it has few carriers, whose number rests on a slight overlap of the bands, so these figures are only rough.", "The remaining notes are on the crystal's structure and ground state.", "The ground state's bands, in r²SCAN+rVV10, touch or overlap only slightly, and that functional can close a real gap."]}, "run_times": {"this_property": ["r²SCAN+rVV10 single point with band energies, 15 runs (24 atoms, 144 k-points): from 36 s (bands at 28 k-points) to 3.3 min (bands at 639 k-points) on 16 vCPUs, summing to 29 min.", "BoltzTraP2, band interpolation and Boltzmann transport, 6 runs (24 atoms, 15 bands): from 2 s (28 irreducible k-points) to 49 s (2,555 irreducible k-points) on 4 vCPUs (AMD EPYC), summing to 68 s.", "Together these used 7.7 vCPU-hours."]}}